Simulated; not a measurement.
{"fragment": "Ni(CO)4", "formula": "NiC4O4", "face": "NiSi(111)", "about": "Part of a network of reactions for the thermal atomic layer deposition of NiSi on itself. The slab was cut from the crystal at rev-vdW-DF2's lattice (a = 5.156, b = 3.364, c = 5.600 Å), and is 8.2 Å thick, with its lowest 57% of atoms held and Ni and Si outermost. In rev-vdW-DF2 it had the lowest surface energy, by only 1 to 3%, of 39 endings of 9 low-index faces that aren't polar, each in its smallest cell, at chemical potentials midway between those of the film's equilibria with its two neighbouring solids. In rev-vdW-DF2's tests of this slab with Cl, CO and an adatom, a finer k-mesh than the energies' moved an energy of adsorption by up to 0.01 eV (0.8%), a wider cell (where the site was the same) by 0.009 eV (0.7%), and more held layers by 0.03 eV (2.3%), where the percentages are of those energies' mean size.", "method": "Plane-wave PAW DFT. rev-vdW-DF2 made the structures and vibrations, from starts that learned potentials proposed, and r²SCAN+rVV10, optB88-vdW and RPBE are single points on those structures. optB88-vdW is close kin to rev-vdW-DF2, so their agreement shows little, and RPBE has no dispersion, so it binds large fragments too weakly. A star marks what is adsorbed. Each fragment is alone in its cell on a clean face, where a film that grows is crowded and rough. Energies are electronic, with no zero-point energy unless they say so. The slab is Ni42Si48, with its lowest 51 atoms held, in a cell of 1.16 nm² by 25 Å, with a dipole correction. Its k-mesh is 2×2 shifted for structures and 3×3 shifted for energies, which are extrapolated from a Gaussian smearing of 0.2 eV. Each energy had a search for lower electronic states. rev-vdW-DF2's also tested for a magnet, and the other methods have spin only where it found one. Free molecules and solids were relaxed in rev-vdW-DF2 too, in cells and meshes of their own, and each method has one cutoff for them and the slab. Atoms count as bonded within 1.22 times the sum of their covalent radii plus 0.1 Å, and hollows of different stacking aren't told apart. Wavenumbers are with the slab held still, so by the reduced mass the stretch of a bond to one of its atoms is too low, by up to about half where that atom is much the lighter.", "search": "The learned potential PET-MAD relaxed 112 starts, which were made by bringing the free molecule down onto the face, and as that could put its centre on the slab, 72 more that were docked. It then tried 96 changes to the lowest. Another learned potential relaxed 144 more starts. DFT relaxed 5 of the proposed structures.", "known_errors": ["Against 9 binding energies of H, O and small molecules on Ru, Rh and Ir, derived from measurements, the mean absolute error was 0.33 eV (29% of the mean size) in rev-vdW-DF2, 0.49 (43%) in r²SCAN+rVV10, 0.33 (29%) in optB88-vdW and 0.29 (25%) in RPBE. In rev-vdW-DF2, all of them were too strong. RPBE's error is mostly that of NH₃ and two alkanes, which it binds too weakly or not at all. In rev-vdW-DF2, 7 differences between them of over 0.2 eV (0.61 on average) were 25% off, and 100% had the right sign. So rev-vdW-DF2 missed our pass mark (0.2 eV and 25%, with differences under 50% off and 85% right in sign). Trends between faces are barely tested. No measured case had a halogen, a precursor or a large ligand, or was on Mo or a compound.", "In all 26 whole reactions that were checked against tabulated enthalpies (of metal halides, carbonyls and RuO₄), all four methods put the way from the gaseous precursor to the film too far uphill, by a mean 1.6 to 1.9 eV a molecule (47% to 57% of the mean size). Their spread doesn't show this error, and how it's shared among the steps is unknown.", "A random 75 early fragments were searched again, about three times as hard and from another seed. In rev-vdW-DF2 that found a state over 0.1 eV lower (3% of a mean formation energy) in 6 of them, by at most 0.8 eV. The larger ones among them had had about 50 to 65 starts on PET-MAD, where later ones have 112."], "first_starts_that_became_something_else_on_PET-MAD": {"Ni(CO)3* + CO*": 6}, "adsorption_energy_eV": {"reaction": "Ni(CO)4(g) → Ni(CO)4*", "rev-vdW-DF2": -1.15, "r²SCAN+rVV10": -1.47, "optB88-vdW": -1.08, "RPBE": 0.5, "range": "1.97 eV, 188% of their mean size (0.39 eV without RPBE)", "signs": "differ, but only by RPBE's"}, "formation_energy_eV": {"reaction": "Ni(solid) + 4 CH4(g) + 4 H2O(g) → Ni(CO)4* + 12 H2(g)", "rev-vdW-DF2": 7.01, "r²SCAN+rVV10": 7.85, "optB88-vdW": 6.69, "RPBE": 8.72, "range": "2.03 eV, 27% of their mean size (1.16 eV without RPBE)", "signs": "agree"}, "desorption": {"about": "Whole, by detailed balance with an ideal gas, assuming that every collision sticks with no barrier, on 15 sites a nm². It may react sooner. The adsorbate's atoms vibrate harmonically on a rigid slab, with imaginary modes and those under 50 cm⁻¹ raised to that, which understates the entropy of what is loosely bound.", "°C": [200, 300, 400], "rev-vdW-DF2_zero_point_change_on_adsorbing_eV": -0.0, "free_energy_of_adsorption_at_10_Pa_eV": {"rev-vdW-DF2": [0.27, 0.56, 0.85], "r²SCAN+rVV10": [-0.06, 0.23, 0.52], "optB88-vdW": [0.33, 0.62, 0.91]}, "log10_rate_constant_per_s": {"rev-vdW-DF2": [6.6, 8.7, 10.1], "r²SCAN+rVV10": [3.2, 5.8, 7.6], "optB88-vdW": [7.3, 9.2, 10.6], "range": [4.1, 3.4, 3.0]}, "unbound_at_this_structure_or_too_weakly_bound_for_a_rate_in": ["RPBE"]}, "in_rev-vdW-DF2": {"bonded": "Ni to 1 Ni and 2 Si; C to 1 Ni; C to 1 Ni and 2 Si; O to 1 Si", "bonds_to_the_slab_Å": {"Ni1–Ni(s)": [2.53], "Ni1–Si(s)": [2.65, 2.74], "C4–Ni(s)": [1.91], "C6–Si(s)": [1.92, 1.92], "C6–Ni(s)": [2.12], "O7–Si(s)": [1.74]}, "own_bonds_Å": {"Ni1–C2": 1.82, "C2–O3": 1.14, "Ni1–C4": 1.95, "C4–O5": 1.17, "Ni1–C6": 2.15, "C6–O7": 1.43, "Ni1–C8": 1.82, "C8–O9": 1.15}, "bader_charge_e": -2.3, "bader_charges_e": {"Ni1": 0.48, "C2": 1.02, "O3": -1.09, "C4": 0.82, "O5": -1.09, "C6": -0.99, "O7": -1.25, "C8": 0.92, "O9": -1.1}, "work_function_eV": {"clean": 4.92, "with_it": 5.05}, "d_band_centre_of_the_bonded_atoms_when_clean_eV": -2.04, "largest_move_of_a_slab_atom_Å": 0.4, "wavenumbers_cm-1": "27 55 65 73 76 90 118 137 224 252 268 325 346 357 375 394 411 422 445 459 487 567 657 883 1862 2006 2069", "poses_and_their_eV_above_it_on_the_structures_mesh": [["Ni to 1 Ni and 2 Si; C to 1 Ni; C to 1 Ni and 2 Si; O to 1 Si", 0.0], ["Ni to 1 Ni and 3 Si; C to 1 Ni; C to 1 Ni and 2 Si; O to 1 Si; C to 1 Si", 0.02], ["Ni to 1 Ni and 1 Si; C to 1 Ni and 1 Si; O to 1 Si", 0.19]], "structure_Å": "Ni1 0.00 0.00 1.53; C2 -0.52 -1.21 2.78; O3 -0.77 -1.94 3.62; C4 -1.68 0.98 1.67; O5 -2.30 1.36 2.59; C6 0.85 -1.63 0.40; O7 1.21 -2.77 1.18; C8 1.17 1.14 2.31; O9 1.82 1.83 2.97; Si(s) -0.83 -1.48 -0.51; Ni(s) -1.60 0.87 -0.23; Si(s) 0.51 1.90 -0.37; Ni(s) 1.30 -2.24 -1.58; Si(s) 2.36 -0.64 -0.26; Si(s) 2.07 -3.73 0.03"}, "doubts": ["Some of these results are doubtful; see the notes after them."], "notes_on_the_results": {"doubts": ["In DFT 2 of its 5 starts didn't stay whole, and the lowest of those became Ni(CO)3* + CO*, so this minimum may be a high and short-lived one, whose energy is no guide to how strongly the face binds it."]}, "run_times": ["a search for a fragment's poses with the learned potential PET-MAD (99 atoms): 2,211 s on 16 vCPUs (Intel Xeon).", "relaxations with a learned potential, and not DFT (99 atoms): 48 s on one shared H100.", "rev-vdW-DF2 relaxation of a slab, 6 runs (90 to 99 atoms): 40 to 470 s each on 16 vCPUs (AMD EPYC).", "rev-vdW-DF2 single point on a slab, with a search for lower electronic states, 4 runs (90 to 99 atoms): 27 to 425 s each on 16 vCPUs (AMD EPYC).", "r²SCAN+rVV10 single point on a slab, with a search for lower electronic states, 2 runs (90 to 99 atoms): 126 to 213 s each on 16 vCPUs (AMD EPYC, Intel Xeon).", "optB88-vdW single point on a slab, with a search for lower electronic states, 2 runs (90 to 99 atoms): 44 to 80 s each on 16 vCPUs (AMD EPYC).", "RPBE single point on a slab, with a search for lower electronic states, 2 runs (90 to 99 atoms): 29 to 50 s each on 16 vCPUs (AMD EPYC).", "rev-vdW-DF2 force constants of an adsorbate by finite differences in the DFT code, 2 runs (99 atoms): 472 to 595 s each on 16 vCPUs (AMD EPYC)."]}